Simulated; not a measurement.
{"material": "Be on AlSb(001)", "family": "semiconductors under one contact", "design": {"semiconductor": "AlSb", "face": "(001)", "contact": "Be"}, "name": "Be on AlSb(001)", "semiconductor": "AlSb", "semiconductor_face": "(001)", "contact": "Be", "contact_structure": "hcp", "contact_space_group": "P6_3/mmc", "spin": "none, so any magnetic order is left out", "terminating_element": null, "segregated_element": null, "method": "Periodic cells of alternating semiconductor and contact, each with two interfaces and its own orientation of the contact, which takes the strain. The learned potential PET-MAD chose each cell's endings and arrangement. Our DFT code then relaxed all but the semiconductor's middle in r²SCAN (PAW, 480 eV). A barrier joins r²SCAN's Fermi level to the bulk's HSE06 band edges through the electrostatic potential in that middle, with spin–orbit coupling in the valence edge. It and the interface energy are means of the cell's two interfaces. The interface energy is against the bulk semiconductor and the strained contact, whose strain energy is the learned potential's, at the chemical potentials given, which are in the middle of any range that is left free, and against the pure element for any added atoms. That with no reservoir has each cell at the potentials that favour it least, of those that the two crystals allow. A relaxation has settled once its forces are under 0.12 eV/Å and the next step promises under 0.03 eV, or once they are under 0.35 eV/Å and two steps have gained under 0.03 eV.", "check_against_measurements": {"summary": "The calculated electron barriers were compared with 84 published values, for cleanly laid metals and a few silicides on 16 semiconductors, and their difference between two semiconductors under one contact was 0.42 eV off (root mean square), or 0.38 eV without two partly finished cases. Diamond, SiC, GaN and ZnO were then set aside, as their barriers had been 0.6 to 1.2 eV off in separate checks of changing the contact, and on the other eleven it was 0.30 eV off, against 0.58 eV for predicting none, with barriers that were 0.16 eV too low on average, and nearly 0.4 eV on ZnS, ZnTe and CdTe. The difference between two contacts on one III–V crystal was worse than predicting none, and so was that between two nitrides or other such compounds on Si or Ge. On Ge, counting a later comparison, six of the seven contacts that were calculated under 0.35 eV measure 0.49 to 0.60. The ordered alloys, InAs, GaSb, AlSb, AlP, BP, BAs, BeTe, CdSe, the polar faces of CdS, compound contacts on any of these but Si and Ge, hole barriers, interface energies and the effect of changing the face are unchecked.", "properties": {"electron barrier": {"bar": "missed, with an error in a change of 0.42 eV, against a bar of 0.40 and 1.50 for predicting no change, once two partly finished cases are counted", "least_change_taken_as_resolved": "0.45 eV"}}, "failed": {"a barrier's change between two contacts on one III–V crystal": "an error in a change of 0.22 eV, against a bar of 0.40 and 0.17 for predicting no change", "a barrier's change between two nitrides or other such compounds on Si or Ge": "an error in a change of 0.36 eV, against a bar of 0.40 and 0.26 for predicting no change"}}, "notes": ["every interface is clean and at 0 K; the search lets the outer 3 to 4 Å of each crystal mix, which for a reactive metal can take up most or all of the contact, as that may be only 11 Å thick", "the search is short and can miss the lowest arrangement, and the barriers have no image lowering or band bending", "the k-mesh is shifted to leave out the zone's centre, so states at a band's very edge aren't sampled; a negative barrier means that the Fermi level lies in the band, and its size is rough", "VASP supplied the band edges' small steps from the k-mesh to the true extrema, and the spin–orbit shift"], "electron_barrier_eV": 0.99, "hole_barrier_eV": 0.58, "hse06_band_gap_eV": 1.57, "interface_energy_J_per_m2": 1.61, "interface_energy_with_no_reservoir_J_per_m2": 1.73, "values_are": "means over the cells", "cells_without_a_result": 0, "barrier_standard_error_eV": 0.08, "barrier_standard_error_is": "from the 0.14 eV by which such a contact's cells usually scatter", "chemical_potentials_against_the_elements_eV": {"Al": -0.27, "Sb": -0.27, "Be": 0.0}, "cells": [{"contact_face": "(0001)", "contact_strains_percent": [3.2, -0.7], "area_angstrom2": 95.5, "formula": "Al45Be168Sb40", "electron_barrier_eV": 1.1, "hole_barrier_eV": 0.47, "interface_energy_J_per_m2": 1.53, "rough_electron_barriers_at_the_semiconductors_upper_and_lower_faces_from_the_field_in_its_middle_eV": [1.03, 1.17], "k_mesh": [4, 2, 1], "largest_force_eV_per_angstrom": 0.049, "relaxation_settled": true, "thickest_mixed_layer_angstrom": 0.0, "contact_atoms": 168, "contact_atoms_over_3.6_angstrom_from_the_semiconductors": 126, "structure_from_the_learned_potential": {"lattice_angstrom": [[4.37, 4.37, 0.0], [-13.11, 8.74, 0.0], [8.152, -1.933, 41.434]], "species": ["Be", "Be", "Be", "Be", "Be", "Be", "Be", "Be", "Be", "Be", "Be", "Be", "Be", "Be", "Be", "Be", "Be", "Be", "Be", "Be", "Be", "Be", "Be", "Be", "Be", "Be", "Be", "Be", "Be", "Be", "Be", "Be", "Be", "Be", "Be", "Be", "Be", "Be", "Be", "Be", "Be", "Be", "Al", "Al", "Al", "Al", "Al", "Sb", "Sb", "Sb", "Sb", "Sb", "Al", "Al", "Al", "Al", "Al", "Sb", "Sb", "Sb", "Sb", "Sb", "Al", "Al", "Al", "Al", "Al", "Sb", "Sb", "Sb", "Sb", "Sb", "Al", "Al", "Al", "Al", "Al", "Sb", "Sb", "Sb", "Sb", "Sb", "Al", "Al", "Al", "Al", "Al", "Sb", "Sb", "Sb", "Sb", "Sb", "Al", "Al", "Al", "Al", "Al", "Sb", "Sb", "Sb", "Sb", "Sb", "Al", "Al", "Al", "Al", "Al", "Sb", "Sb", "Sb", "Sb", "Sb", "Al", "Al", "Al", "Al", "Al", "Sb", "Sb", "Sb", "Sb", "Sb", "Al", "Al", "Al", "Al", "Al", "Be", "Be", "Be", "Be", "Be", "Be", "Be", "Be", "Be", "Be", "Be", "Be", "Be", "Be", "Be", "Be", "Be", "Be", "Be", "Be", "Be", "Be", "Be", "Be", "Be", "Be", "Be", "Be", "Be", "Be", "Be", "Be", "Be", "Be", "Be", "Be", "Be", "Be", "Be", "Be", "Be", "Be", "Be", "Be", "Be", "Be", "Be", "Be", "Be", "Be", "Be", "Be", "Be", "Be", "Be", "Be", "Be", "Be", "Be", "Be", "Be", "Be", "Be", "Be", "Be", "Be", "Be", "Be", "Be", "Be", "Be", "Be", "Be", "Be", "Be", "Be", "Be", "Be", "Be", "Be", "Be", "Be", "Be", "Be", "Be", "Be", "Be", "Be", "Be", "Be", "Be", "Be", "Be", "Be", "Be", "Be", "Be", "Be", "Be", "Be", "Be", "Be", "Be", "Be", "Be", "Be", "Be", "Be", "Be", "Be", "Be", "Be", "Be", "Be", "Be", "Be", "Be", "Be", "Be", "Be", "Be", "Be", "Be", "Be", "Be", "Be"], "cartesian_positions_angstrom": [[-5.788, 11.068, -15.473], [-1.823, 1.505, -15.475], [-10.366, 10.66, -15.471], [-0.759, 3.602, -15.471], [-3.072, 3.389, -15.469], [-5.574, 7.114, -15.46], [-8.1, 10.863, -15.462], [-3.288, 7.325, -15.454], [1.501, 3.795, -15.462], [-6.839, 8.953, -15.456], [-2.029, 5.456, -15.455], [-11.41, 8.556, -15.458], [3.797, 4.006, -15.454], [-0.978, 7.546, -15.452], [0.264, 5.687, -15.455], [-7.886, 6.898, -15.447], [-9.121, 8.78, -15.447], [0.451, 1.722, -15.45], [-4.55, 9.188, -15.442], [-6.613, 5.022, -15.44], [-4.323, 5.256, -15.438], [-6.916, 10.278, -13.763], [-1.839, 2.859, -13.759], [-6.703, 6.342, -13.702], [-2.051, 6.786, -13.705], [-11.478, 9.87, -13.707], [2.716, 3.257, -13.691], [1.439, 5.12, -13.661], [-10.202, 8.01, -13.648], [-3.114, 4.71, -13.623], [-0.815, 4.93, -13.623], [-3.348, 8.644, -13.614], [-5.641, 8.435, -13.615], [-5.411, 4.496, -13.607], [-7.934, 8.201, -13.603], [-0.634, 0.969, -13.607], [-8.994, 6.138, -13.603], [0.245, 7.004, -13.607], [-8.12, 12.163, -13.6], [-9.182, 10.104, -13.597], [0.429, 3.027, -13.591], [-4.374, 6.562, -13.529], [-2.29, 2.11, -11.609], [-6.455, 10.994, -11.603], [-10.926, 10.912, -11.604], [-2.976, 6.553, -11.492], [-5.765, 6.594, -11.486], [-6.553, 4.381, -10.084], [-2.261, 4.324, -10.075], [-6.479, 8.796, -10.053], [2.164, 4.332, -10.02], [-10.91, 8.768, -10.01], [-0.067, 4.363, -8.53], [-8.684, 8.755, -8.518], [-4.41, 4.308, -8.496], [-4.322, 8.811, -8.489], [4.362, 4.374, -8.483], [-0.007, 2.193, -6.963], [-8.731, 6.597, -6.94], [-8.733, 10.927, -6.96], [-0.008, 6.519, -6.946], [-4.368, 6.557, -6.994], [-6.555, 10.925, -5.408], [-2.185, 6.555, -5.408], [-6.555, 6.555, -5.408], [2.185, 2.185, -5.408], [-2.185, 2.185, -5.408], [-10.925, 8.74, -3.863], [-6.555, 4.37, -3.863], [-6.555, 8.74, -3.863], [2.185, 4.37, -3.863], [-2.185, 4.37, -3.863], [-4.37, 8.74, -2.318], [0.0, 4.37, -2.318], [-4.37, 4.37, -2.318], [-8.74, 8.74, -2.318], [-8.74, 13.11, -2.318], [-8.74, 6.555, -0.772], [0.0, 6.555, -0.772], [-4.37, 6.555, -0.772], [-8.74, 10.925, -0.772], [0.0, 2.185, -0.772], [-2.185, 6.555, 0.772], [2.185, 2.185, 0.772], [-2.185, 2.185, 0.772], [-6.555, 6.555, 0.772], [-6.555, 10.925, 0.772], [-6.555, 4.37, 2.318], [2.185, 4.37, 2.318], [-2.185, 4.37, 2.318], [-6.555, 8.74, 2.318], [-10.925, 8.74, 2.318], [0.0, 4.37, 3.863], [-8.74, 8.74, 3.863], [-8.74, 13.11, 3.863], [-4.37, 4.37, 3.863], [-4.37, 8.74, 3.863], [0.0, 6.555, 5.408], [-8.74, 10.925, 5.408], [0.0, 2.185, 5.408], [-4.37, 6.555, 5.408], [-8.74, 6.555, 5.408], [2.184, 2.183, 6.953], [-6.558, 6.545, 6.949], [-6.559, 10.915, 6.95], [-2.183, 2.191, 6.95], [-2.184, 6.56, 6.949], [-6.566, 8.725, 8.503], [2.193, 4.375, 8.504], [-2.17, 4.379, 8.504], [-10.93, 8.73, 8.504], [-2.183, 8.737, 8.513], [-4.355, 4.392, 10.038], [-4.383, 8.72, 10.038], [-8.753, 8.7, 10.045], [0.014, 4.407, 10.046], [-13.11, 8.739, 10.05], [-8.752, 10.896, 11.578], [0.023, 2.21, 11.58], [0.03, 6.597, 11.601], [-8.762, 6.514, 11.603], [-4.366, 6.557, 11.611], [-6.594, 10.766, 13.162], [-6.571, 6.396, 13.163], [-2.137, 2.32, 13.161], [-2.16, 6.678, 13.163], [-10.917, 10.917, 13.166], [-2.198, 8.721, 15.081], [-6.774, 8.302, 15.116], [-1.993, 4.779, 15.123], [0.518, 1.039, 15.177], [-9.274, 12.065, 15.185], [0.304, 5.002, 15.184], [-11.353, 7.892, 15.19], [-9.067, 8.106, 15.19], [2.586, 5.203, 15.193], [-4.282, 4.582, 15.2], [-4.487, 8.53, 15.202], [-8.031, 10.172, 15.22], [-0.734, 2.916, 15.229], [-7.832, 6.216, 15.263], [-0.94, 6.864, 15.271], [1.541, 3.126, 15.272], [-10.307, 9.976, 15.278], [-3.259, 6.634, 15.291], [-5.511, 6.45, 15.297], [-3.049, 2.704, 15.303], [-5.722, 10.389, 15.311], [-0.8, 4.235, 17.015], [-8.079, 11.5, 17.017], [-5.376, 3.82, 17.02], [-11.42, 9.214, 17.022], [3.777, 4.644, 17.019], [-7.868, 7.553, 17.021], [-3.29, 7.981, 17.023], [-3.085, 4.039, 17.026], [1.49, 4.45, 17.024], [0.452, 2.347, 17.027], [-5.581, 7.774, 17.029], [-6.842, 9.624, 17.033], [-10.159, 7.354, 17.036], [-6.626, 5.68, 17.043], [-9.121, 9.421, 17.045], [0.242, 6.307, 17.048], [-10.366, 11.307, 17.046], [-2.044, 6.103, 17.052], [-1.833, 2.153, 17.052], [-4.335, 5.891, 17.06], [-4.539, 9.839, 17.061], [-5.539, 6.442, 18.838], [-2.209, 8.73, 18.814], [-3.251, 6.648, 18.839], [-6.788, 8.31, 18.817], [-7.829, 6.231, 18.836], [-4.499, 8.519, 18.834], [-9.077, 8.102, 18.829], [-5.749, 10.393, 18.835], [-10.329, 9.977, 18.83], [-11.366, 7.894, 18.822], [-8.039, 10.184, 18.828], [1.537, 3.11, 18.829], [0.493, 1.028, 18.823], [-9.284, 12.058, 18.826], [-0.752, 2.904, 18.83], [2.576, 5.193, 18.823], [-2.001, 4.777, 18.818], [-3.042, 2.695, 18.835], [0.286, 4.983, 18.828], [-4.292, 4.566, 18.834], [-0.961, 6.859, 18.836], [-6.622, 5.68, 20.614], [-3.291, 7.97, 20.612], [-4.333, 5.89, 20.62], [-7.869, 7.556, 20.611], [-4.541, 9.846, 20.619], [-5.582, 7.763, 20.614], [-10.16, 7.348, 20.613], [-6.829, 9.635, 20.61], [-11.408, 9.219, 20.61], [-8.078, 11.51, 20.611], [-9.119, 9.43, 20.615], [0.454, 2.352, 20.614], [3.782, 4.642, 20.614], [-10.368, 11.301, 20.616], [-1.837, 2.142, 20.617], [1.495, 4.432, 20.611], [-3.084, 4.015, 20.611], [0.245, 6.305, 20.617], [-0.796, 4.224, 20.612], [-5.375, 3.808, 20.613], [-2.045, 6.094, 20.616], [-5.54, 6.437, 22.398], [-2.21, 8.726, 22.393], [-3.252, 6.643, 22.4], [-6.785, 8.314, 22.392], [-7.827, 6.232, 22.398], [-4.498, 8.52, 22.397], [-9.074, 8.106, 22.395], [-5.745, 10.395, 22.395], [-10.324, 9.976, 22.397], [-11.363, 7.897, 22.394], [-8.033, 10.186, 22.394], [1.535, 3.105, 22.399], [0.495, 1.025, 22.399], [-9.285, 12.057, 22.402], [-0.756, 2.896, 22.399], [2.575, 5.186, 22.399], [-2.006, 4.768, 22.393], [-3.046, 2.686, 22.4], [0.284, 4.975, 22.397], [-4.294, 4.56, 22.396], [-0.966, 6.849, 22.399], [-6.621, 5.678, 24.177], [-3.294, 7.965, 24.177], [-4.337, 5.881, 24.183], [-7.865, 7.557, 24.178], [-4.536, 9.841, 24.184], [-5.578, 7.761, 24.181], [-10.153, 7.353, 24.182], [-6.824, 9.638, 24.173], [-11.404, 9.222, 24.175], [-8.072, 11.513, 24.183], [-9.113, 9.433, 24.182], [0.454, 2.35, 24.188], [3.782, 4.64, 24.203], [-10.369, 11.301, 24.19], [-1.844, 2.136, 24.186], [1.488, 4.427, 24.178], [-3.093, 4.005, 24.176], [0.236, 6.291, 24.187], [-0.804, 4.214, 24.184], [-5.38, 3.799, 24.184], [-2.052, 6.087, 24.183]]}, "structure_relaxed_in_r2scan": {"lattice_angstrom": [[4.37, 4.37, 0.0], [-13.11, 8.74, 0.0], [8.159, -1.929, 41.453]], "species": ["Be", "Be", "Be", "Be", "Be", "Be", "Be", "Be", "Be", "Be", "Be", "Be", "Be", "Be", "Be", "Be", "Be", "Be", "Be", "Be", "Be", "Be", "Be", "Be", "Be", "Be", "Be", "Be", "Be", "Be", "Be", "Be", "Be", "Be", "Be", "Be", "Be", "Be", "Be", "Be", "Be", "Be", "Al", "Al", "Al", "Al", "Al", "Sb", "Sb", "Sb", "Sb", "Sb", "Al", "Al", "Al", "Al", "Al", "Sb", "Sb", "Sb", "Sb", "Sb", "Al", "Al", "Al", "Al", "Al", "Sb", "Sb", "Sb", "Sb", "Sb", "Al", "Al", "Al", "Al", "Al", "Sb", "Sb", "Sb", "Sb", "Sb", "Al", "Al", "Al", "Al", "Al", "Sb", "Sb", "Sb", "Sb", "Sb", "Al", "Al", "Al", "Al", "Al", "Sb", "Sb", "Sb", "Sb", "Sb", "Al", "Al", "Al", "Al", "Al", "Sb", "Sb", "Sb", "Sb", "Sb", "Al", "Al", "Al", "Al", "Al", "Sb", "Sb", "Sb", "Sb", "Sb", "Al", "Al", "Al", "Al", "Al", "Be", "Be", "Be", "Be", "Be", "Be", "Be", "Be", "Be", "Be", "Be", "Be", "Be", "Be", "Be", "Be", "Be", "Be", "Be", "Be", "Be", "Be", "Be", "Be", "Be", "Be", "Be", "Be", "Be", "Be", "Be", "Be", "Be", "Be", "Be", "Be", "Be", "Be", "Be", "Be", "Be", "Be", "Be", "Be", "Be", "Be", "Be", "Be", "Be", "Be", "Be", "Be", "Be", "Be", "Be", "Be", "Be", "Be", "Be", "Be", "Be", "Be", "Be", "Be", "Be", "Be", "Be", "Be", "Be", "Be", "Be", "Be", "Be", "Be", "Be", "Be", "Be", "Be", "Be", "Be", "Be", "Be", "Be", "Be", "Be", "Be", "Be", "Be", "Be", "Be", "Be", "Be", "Be", "Be", "Be", "Be", "Be", "Be", "Be", "Be", "Be", "Be", "Be", "Be", "Be", "Be", "Be", "Be", "Be", "Be", "Be", "Be", "Be", "Be", "Be", "Be", "Be", "Be", "Be", "Be", "Be", "Be", "Be", "Be", "Be", "Be"], "cartesian_positions_angstrom": [[-5.798, 11.065, -15.495], [-1.833, 1.496, -15.495], [-10.377, 10.657, -15.494], [-0.765, 3.596, -15.495], [-3.078, 3.382, -15.495], [-5.586, 7.11, -15.48], [-8.106, 10.865, -15.478], [-3.298, 7.323, -15.463], [1.494, 3.791, -15.481], [-6.844, 8.954, -15.484], [-2.035, 5.444, -15.483], [-11.418, 8.557, -15.484], [3.79, 4.003, -15.476], [-0.986, 7.536, -15.466], [0.266, 5.679, -15.475], [-7.896, 6.902, -15.456], [-9.127, 8.779, -15.469], [0.447, 1.721, -15.463], [-4.559, 9.188, -15.466], [-6.624, 5.016, -15.474], [-4.324, 5.244, -15.456], [-6.897, 10.275, -13.772], [-1.833, 2.858, -13.775], [-6.695, 6.341, -13.706], [-2.041, 6.78, -13.712], [-11.457, 9.874, -13.711], [2.723, 3.259, -13.708], [1.462, 5.119, -13.663], [-10.192, 8.019, -13.661], [-3.093, 4.704, -13.658], [-0.801, 4.927, -13.639], [-3.334, 8.648, -13.644], [-5.635, 8.437, -13.644], [-5.41, 4.492, -13.634], [-7.919, 8.216, -13.619], [-0.618, 0.965, -13.606], [-8.983, 6.135, -13.6], [0.258, 7.007, -13.603], [-8.105, 12.176, -13.606], [-9.158, 10.103, -13.586], [0.435, 3.035, -13.584], [-4.368, 6.562, -13.506], [-2.302, 2.164, -11.63], [-6.452, 10.968, -11.625], [-10.936, 10.932, -11.62], [-2.933, 6.554, -11.501], [-5.798, 6.582, -11.5], [-6.55, 4.382, -10.046], [-2.255, 4.34, -10.035], [-6.482, 8.79, -10.034], [2.171, 4.36, -10.024], [-10.911, 8.766, -10.021], [-0.043, 4.372, -8.501], [-8.696, 8.747, -8.501], [-4.406, 4.312, -8.458], [-4.328, 8.809, -8.46], [4.369, 4.375, -8.473], [-0.006, 2.193, -6.952], [-8.735, 6.596, -6.921], [-8.735, 10.925, -6.952], [-0.005, 6.522, -6.922], [-4.37, 6.56, -6.971], [-6.555, 10.925, -5.408], [-2.185, 6.555, -5.408], [-6.555, 6.555, -5.408], [2.185, 2.185, -5.408], [-2.185, 2.185, -5.408], [-10.925, 8.74, -3.863], [-6.555, 4.37, -3.863], [-6.555, 8.74, -3.863], [2.185, 4.37, -3.863], [-2.185, 4.37, -3.863], [-4.37, 8.74, -2.318], [0.0, 4.37, -2.318], [-4.37, 4.37, -2.318], [-8.74, 8.74, -2.318], [-8.74, 13.11, -2.318], [-8.74, 6.555, -0.772], [0.0, 6.555, -0.772], [-4.37, 6.555, -0.772], [-8.74, 10.925, -0.772], [0.0, 2.185, -0.772], [-2.185, 6.555, 0.772], [2.185, 2.185, 0.772], [-2.185, 2.185, 0.772], [-6.555, 6.555, 0.772], [-6.555, 10.925, 0.772], [-6.555, 4.37, 2.318], [2.185, 4.37, 2.318], [-2.185, 4.37, 2.318], [-6.555, 8.74, 2.318], [-10.925, 8.74, 2.318], [0.0, 4.37, 3.863], [-8.74, 8.74, 3.863], [-8.74, 13.11, 3.863], [-4.37, 4.37, 3.863], [-4.37, 8.74, 3.863], [0.0, 6.555, 5.408], [-8.74, 10.925, 5.408], [0.0, 2.185, 5.408], [-4.37, 6.555, 5.408], [-8.74, 6.555, 5.408], [2.185, 2.183, 6.95], [-6.557, 6.548, 6.946], [-6.558, 10.917, 6.949], [-2.183, 2.19, 6.948], [-2.184, 6.559, 6.947], [-6.566, 8.728, 8.49], [2.19, 4.374, 8.489], [-2.177, 4.377, 8.49], [-10.93, 8.733, 8.489], [-2.186, 8.74, 8.495], [-4.362, 4.383, 10.023], [-4.381, 8.719, 10.024], [-8.751, 8.709, 10.03], [0.01, 4.392, 10.028], [-13.111, 8.741, 10.032], [-8.758, 10.905, 11.574], [0.014, 2.203, 11.58], [0.024, 6.582, 11.592], [-8.769, 6.517, 11.595], [-4.375, 6.551, 11.605], [-6.597, 10.831, 13.183], [-6.583, 6.468, 13.189], [-2.153, 2.28, 13.185], [-2.166, 6.625, 13.181], [-10.924, 10.922, 13.185], [-2.206, 8.716, 15.083], [-6.787, 8.294, 15.119], [-2.002, 4.767, 15.114], [0.501, 1.039, 15.184], [-9.291, 12.049, 15.195], [0.299, 4.998, 15.183], [-11.368, 7.89, 15.195], [-9.081, 8.089, 15.186], [2.58, 5.191, 15.193], [-4.291, 4.573, 15.192], [-4.499, 8.517, 15.199], [-8.04, 10.171, 15.222], [-0.739, 2.904, 15.234], [-7.846, 6.211, 15.275], [-0.95, 6.852, 15.278], [1.526, 3.122, 15.273], [-10.321, 9.964, 15.27], [-3.267, 6.631, 15.301], [-5.519, 6.434, 15.306], [-3.057, 2.696, 15.307], [-5.734, 10.379, 15.312], [-0.79, 4.239, 17.019], [-8.071, 11.504, 17.026], [-5.374, 3.822, 17.026], [-11.41, 9.221, 17.03], [3.787, 4.648, 17.024], [-7.857, 7.556, 17.026], [-3.279, 7.984, 17.022], [-3.069, 4.039, 17.026], [1.501, 4.452, 17.028], [0.458, 2.351, 17.045], [-5.578, 7.775, 17.039], [-6.836, 9.63, 17.042], [-10.158, 7.356, 17.046], [-6.619, 5.684, 17.053], [-9.114, 9.429, 17.041], [0.251, 6.309, 17.06], [-10.359, 11.309, 17.054], [-2.037, 6.104, 17.058], [-1.823, 2.156, 17.057], [-4.332, 5.895, 17.067], [-4.532, 9.846, 17.065], [-5.538, 6.44, 18.837], [-2.208, 8.723, 18.815], [-3.25, 6.643, 18.836], [-6.791, 8.304, 18.816], [-7.832, 6.229, 18.837], [-4.5, 8.514, 18.83], [-9.076, 8.098, 18.821], [-5.75, 10.39, 18.831], [-10.326, 9.973, 18.828], [-11.368, 7.89, 18.819], [-8.037, 10.181, 18.824], [1.534, 3.104, 18.826], [0.492, 1.024, 18.824], [-9.286, 12.055, 18.825], [-0.75, 2.902, 18.829], [2.577, 5.189, 18.821], [-2.001, 4.772, 18.816], [-3.041, 2.69, 18.834], [0.287, 4.976, 18.826], [-4.293, 4.56, 18.824], [-0.962, 6.855, 18.832], [-6.618, 5.687, 20.611], [-3.289, 7.973, 20.608], [-4.331, 5.894, 20.619], [-7.865, 7.557, 20.611], [-4.532, 9.849, 20.62], [-5.574, 7.768, 20.614], [-10.153, 7.352, 20.612], [-6.827, 9.64, 20.609], [-11.403, 9.226, 20.607], [-8.073, 11.512, 20.607], [-9.112, 9.434, 20.612], [0.456, 2.355, 20.618], [3.788, 4.644, 20.619], [-10.362, 11.304, 20.616], [-1.831, 2.146, 20.612], [1.498, 4.436, 20.609], [-3.079, 4.018, 20.609], [0.251, 6.308, 20.619], [-0.79, 4.227, 20.611], [-5.37, 3.812, 20.612], [-2.039, 6.1, 20.616], [-5.538, 6.436, 22.399], [-2.21, 8.725, 22.391], [-3.253, 6.64, 22.398], [-6.788, 8.311, 22.392], [-7.831, 6.229, 22.399], [-4.496, 8.519, 22.403], [-9.071, 8.106, 22.395], [-5.744, 10.391, 22.394], [-10.322, 9.972, 22.4], [-11.365, 7.892, 22.394], [-8.032, 10.184, 22.392], [1.532, 3.101, 22.399], [0.494, 1.025, 22.404], [-9.283, 12.055, 22.405], [-0.757, 2.896, 22.4], [2.573, 5.184, 22.397], [-2.006, 4.767, 22.392], [-3.047, 2.685, 22.402], [0.282, 4.975, 22.403], [-4.294, 4.559, 22.396], [-0.965, 6.849, 22.397], [-6.616, 5.689, 24.178], [-3.291, 7.969, 24.18], [-4.331, 5.888, 24.186], [-7.86, 7.559, 24.183], [-4.525, 9.846, 24.191], [-5.566, 7.768, 24.186], [-10.14, 7.361, 24.187], [-6.817, 9.645, 24.174], [-11.4, 9.227, 24.179], [-8.068, 11.513, 24.179], [-9.101, 9.433, 24.187], [0.454, 2.354, 24.195], [3.79, 4.641, 24.213], [-10.361, 11.307, 24.194], [-1.834, 2.145, 24.183], [1.491, 4.432, 24.182], [-3.088, 4.013, 24.179], [0.242, 6.298, 24.192], [-0.797, 4.217, 24.191], [-5.371, 3.804, 24.191], [-2.042, 6.098, 24.185]]}}, {"contact_face": "(0001)", "contact_strains_percent": [3.7, -2.4], "area_angstrom2": 76.4, "formula": "Al36Be136Sb32", "electron_barrier_eV": 0.89, "hole_barrier_eV": 0.68, "interface_energy_J_per_m2": 1.53, "k_mesh": [4, 2, 1], "largest_force_eV_per_angstrom": 0.034, "relaxation_settled": true, "thickest_mixed_layer_angstrom": 0.0, "contact_atoms": 136, "contact_atoms_over_3.6_angstrom_from_the_semiconductors": 102, "structure_from_the_learned_potential": {"lattice_angstrom": [[4.37, 4.37, 0.0], [-8.74, 8.74, 0.0], [2.139, -3.865, 41.413]], "species": ["Be", "Be", "Be", "Be", "Be", "Be", "Be", "Be", "Be", "Be", "Be", "Be", "Be", "Be", "Be", "Be", "Be", "Be", "Be", "Be", "Be", "Be", "Be", "Be", "Be", "Be", "Be", "Be", "Be", "Be", "Be", "Be", "Be", "Be", "Al", "Al", "Al", "Al", "Sb", "Sb", "Sb", "Sb", "Al", "Al", "Al", "Al", "Sb", "Sb", "Sb", "Sb", "Al", "Al", "Al", "Al", "Sb", "Sb", "Sb", "Sb", "Al", "Al", "Al", "Al", "Sb", "Sb", "Sb", "Sb", "Al", "Al", "Al", "Al", "Sb", "Sb", "Sb", "Sb", "Al", "Al", "Al", "Al", "Sb", "Sb", "Sb", "Sb", "Al", "Al", "Al", "Al", "Sb", "Sb", "Sb", "Sb", "Al", "Al", "Al", "Al", "Sb", "Sb", "Sb", "Sb", "Al", "Al", "Al", "Al", "Be", "Be", "Be", "Be", "Be", "Be", "Be", "Be", "Be", "Be", "Be", "Be", "Be", "Be", "Be", "Be", "Be", "Be", "Be", "Be", "Be", "Be", "Be", "Be", "Be", "Be", "Be", "Be", "Be", "Be", "Be", "Be", "Be", "Be", "Be", "Be", "Be", "Be", "Be", "Be", "Be", "Be", "Be", "Be", "Be", "Be", "Be", "Be", "Be", "Be", "Be", "Be", "Be", "Be", "Be", "Be", "Be", "Be", "Be", "Be", "Be", "Be", "Be", "Be", "Be", "Be", "Be", "Be", "Be", "Be", "Be", "Be", "Be", "Be", "Be", "Be", "Be", "Be", "Be", "Be", "Be", "Be", "Be", "Be", "Be", "Be", "Be", "Be", "Be", "Be", "Be", "Be", "Be", "Be", "Be", "Be", "Be", "Be", "Be", "Be", "Be", "Be"], "cartesian_positions_angstrom": [[-7.025, 7.118, -15.466], [-3.709, 9.416, -15.46], [1.463, 2.236, -15.459], [-1.374, 9.677, -15.454], [1.203, 6.096, -15.445], [-4.946, 11.229, -15.449], [-1.109, 5.839, -15.438], [-4.719, 7.358, -15.446], [-3.444, 5.568, -15.439], [-5.992, 9.18, -15.448], [-8.309, 8.918, -15.444], [-2.407, 7.632, -15.441], [2.502, 4.322, -15.44], [-0.832, 1.989, -15.43], [-0.086, 7.883, -15.424], [0.189, 4.048, -15.426], [-2.142, 3.792, -15.423], [-2.626, 10.151, -13.74], [2.599, 3.007, -13.731], [-2.365, 6.312, -13.689], [-2.03, 2.482, -13.686], [-5.909, 7.872, -13.661], [-7.222, 9.665, -13.655], [-3.635, 8.104, -13.607], [1.296, 4.789, -13.601], [-1.316, 8.366, -13.605], [-1.031, 4.53, -13.595], [-4.686, 6.049, -13.602], [-3.361, 4.259, -13.59], [-3.854, 11.972, -13.596], [0.281, 2.737, -13.587], [-4.913, 9.932, -13.588], [3.604, 5.06, -13.583], [-0.01, 6.583, -13.518], [-6.47, 6.582, -11.605], [2.1, 2.169, -11.592], [-1.402, 6.556, -11.49], [1.391, 6.534, -11.485], [-2.186, 4.365, -10.076], [-2.118, 8.763, -10.053], [2.119, 4.347, -10.037], [-6.554, 8.742, -10.022], [-4.33, 8.749, -8.524], [4.332, 4.369, -8.519], [-4.332, 4.438, -8.49], [-0.046, 4.31, -8.483], [-0.006, 2.152, -6.938], [-0.0, 6.559, -6.99], [-4.363, 6.594, -6.94], [-4.368, 10.928, -6.972], [-2.185, 10.925, -5.408], [2.185, 2.185, -5.408], [-2.185, 2.185, -5.408], [-2.185, 6.555, -5.408], [-6.555, 8.74, -3.863], [2.185, 4.37, -3.863], [-2.185, 4.37, -3.863], [-2.185, 8.74, -3.863], [0.0, 8.74, -2.318], [-4.37, 8.74, -2.318], [0.0, 0.0, -2.318], [0.0, 4.37, -2.318], [-4.37, 6.555, -0.772], [-4.37, 10.925, -0.772], [0.0, 2.185, -0.772], [0.0, 6.555, -0.772], [-2.185, 2.185, 0.772], [-2.185, 6.555, 0.772], [-2.185, 10.925, 0.772], [2.185, 2.185, 0.772], [-2.185, 4.37, 2.318], [-2.185, 8.74, 2.318], [-6.555, 8.74, 2.318], [2.185, 4.37, 2.318], [0.0, 0.0, 3.863], [0.0, 4.37, 3.863], [-4.37, 4.37, 3.863], [-4.37, 8.74, 3.863], [0.0, 2.185, 5.408], [0.0, 6.555, 5.408], [-4.37, 6.555, 5.408], [-4.37, 10.925, 5.408], [-2.182, 10.934, 6.951], [2.183, 2.181, 6.949], [-2.19, 2.179, 6.951], [-2.185, 6.553, 6.952], [-2.17, 8.745, 8.499], [2.172, 4.362, 8.505], [-6.546, 8.745, 8.513], [-2.194, 4.364, 8.506], [-4.379, 13.102, 10.03], [-4.344, 8.775, 10.04], [-0.018, 4.334, 10.046], [-4.372, 4.372, 10.06], [-4.357, 6.591, 11.581], [-0.012, 6.526, 11.584], [-0.015, 2.148, 11.603], [-4.346, 10.948, 11.609], [-6.551, 10.846, 13.154], [2.15, 6.351, 13.162], [-2.188, 6.572, 13.161], [-6.511, 6.828, 13.167], [-6.439, 8.917, 15.068], [2.05, 4.033, 15.096], [-1.81, 9.447, 15.151], [-0.528, 7.63, 15.169], [-0.272, 3.76, 15.173], [-3.857, 5.314, 15.178], [-2.572, 3.506, 15.183], [-4.117, 9.167, 15.19], [-4.38, 13.015, 15.19], [0.756, 5.824, 15.229], [-5.129, 7.13, 15.243], [-1.549, 5.563, 15.26], [1.012, 1.971, 15.272], [-5.393, 10.988, 15.275], [-2.836, 7.382, 15.289], [-1.276, 1.715, 15.303], [-3.114, 11.22, 15.308], [0.837, 4.509, 17.006], [-7.649, 9.39, 17.012], [-5.338, 9.652, 17.013], [-3.785, 4.003, 17.011], [-5.077, 5.808, 17.014], [-1.477, 4.248, 17.014], [3.146, 4.756, 17.019], [-1.72, 8.129, 17.018], [-0.452, 6.323, 17.019], [-3.022, 9.908, 17.031], [-6.355, 7.607, 17.033], [-2.767, 6.057, 17.04], [-0.19, 2.461, 17.043], [2.12, 2.715, 17.044], [1.86, 6.568, 17.046], [-4.048, 7.867, 17.048], [-4.309, 11.716, 17.056], [1.031, 1.974, 18.832], [2.058, 4.031, 18.81], [-0.253, 3.777, 18.82], [-1.282, 1.719, 18.829], [0.773, 5.831, 18.822], [-1.538, 5.576, 18.822], [-2.567, 3.518, 18.816], [-0.507, 7.634, 18.815], [-2.818, 7.379, 18.825], [-3.85, 5.321, 18.818], [-1.793, 9.437, 18.815], [-4.107, 9.18, 18.826], [-5.134, 7.121, 18.826], [-3.08, 11.233, 18.832], [-5.394, 10.976, 18.833], [-6.422, 8.92, 18.807], [-4.366, 13.033, 18.827], [-0.197, 2.45, 20.608], [0.832, 4.506, 20.603], [-1.483, 4.251, 20.602], [1.86, 6.564, 20.607], [-0.453, 6.308, 20.601], [-2.766, 6.053, 20.605], [-3.794, 3.994, 20.601], [-1.736, 8.11, 20.602], [-4.048, 7.852, 20.608], [-5.076, 5.797, 20.602], [-3.02, 9.91, 20.607], [-5.335, 9.651, 20.605], [-6.363, 7.596, 20.606], [-4.307, 11.706, 20.612], [2.118, 2.709, 20.612], [-7.649, 9.393, 20.606], [3.144, 4.764, 20.606], [1.032, 1.976, 22.395], [2.058, 4.029, 22.394], [-0.258, 3.77, 22.387], [-1.284, 1.715, 22.391], [0.771, 5.827, 22.387], [-1.54, 5.571, 22.384], [-2.57, 3.513, 22.385], [-0.512, 7.627, 22.384], [-2.823, 7.373, 22.388], [-3.852, 5.316, 22.388], [-1.793, 9.432, 22.386], [-4.106, 9.176, 22.391], [-5.135, 7.119, 22.387], [-3.078, 11.233, 22.393], [-5.394, 10.974, 22.395], [-6.421, 8.918, 22.39], [-4.366, 13.03, 22.393], [-0.201, 2.442, 24.169], [0.825, 4.498, 24.175], [-1.488, 4.24, 24.171], [1.854, 6.554, 24.172], [-0.459, 6.301, 24.163], [-2.769, 6.05, 24.17], [-3.798, 3.989, 24.165], [-1.738, 8.108, 24.17], [-4.048, 7.853, 24.167], [-5.079, 5.796, 24.168], [-3.018, 9.914, 24.177], [-5.331, 9.65, 24.177], [-6.36, 7.597, 24.176], [-4.303, 11.705, 24.171], [2.118, 2.704, 24.195], [-7.652, 9.388, 24.181], [3.146, 4.758, 24.181]]}, "structure_relaxed_in_r2scan": {"lattice_angstrom": [[4.37, 4.37, 0.0], [-8.74, 8.74, 0.0], [2.132, -3.859, 41.451]], "species": ["Be", "Be", "Be", "Be", "Be", "Be", "Be", "Be", "Be", "Be", "Be", "Be", "Be", "Be", "Be", "Be", "Be", "Be", "Be", "Be", "Be", "Be", "Be", "Be", "Be", "Be", "Be", "Be", "Be", "Be", "Be", "Be", "Be", "Be", "Al", "Al", "Al", "Al", "Sb", "Sb", "Sb", "Sb", "Al", "Al", "Al", "Al", "Sb", "Sb", "Sb", "Sb", "Al", "Al", "Al", "Al", "Sb", "Sb", "Sb", "Sb", "Al", "Al", "Al", "Al", "Sb", "Sb", "Sb", "Sb", "Al", "Al", "Al", "Al", "Sb", "Sb", "Sb", "Sb", "Al", "Al", "Al", "Al", "Sb", "Sb", "Sb", "Sb", "Al", "Al", "Al", "Al", "Sb", "Sb", "Sb", "Sb", "Al", "Al", "Al", "Al", "Sb", "Sb", "Sb", "Sb", "Al", "Al", "Al", "Al", "Be", "Be", "Be", "Be", "Be", "Be", "Be", "Be", "Be", "Be", "Be", "Be", "Be", "Be", "Be", "Be", "Be", "Be", "Be", "Be", "Be", "Be", "Be", "Be", "Be", "Be", "Be", "Be", "Be", "Be", "Be", "Be", "Be", "Be", "Be", "Be", "Be", "Be", "Be", "Be", "Be", "Be", "Be", "Be", "Be", "Be", "Be", "Be", "Be", "Be", "Be", "Be", "Be", "Be", "Be", "Be", "Be", "Be", "Be", "Be", "Be", "Be", "Be", "Be", "Be", "Be", "Be", "Be", "Be", "Be", "Be", "Be", "Be", "Be", "Be", "Be", "Be", "Be", "Be", "Be", "Be", "Be", "Be", "Be", "Be", "Be", "Be", "Be", "Be", "Be", "Be", "Be", "Be", "Be", "Be", "Be", "Be", "Be", "Be", "Be", "Be", "Be"], "cartesian_positions_angstrom": [[-7.016, 7.13, -15.502], [-3.696, 9.431, -15.497], [1.472, 2.243, -15.5], [-1.363, 9.695, -15.497], [1.198, 6.095, -15.5], [-4.944, 11.236, -15.48], [-1.082, 5.846, -15.494], [-4.706, 7.373, -15.474], [-3.451, 5.571, -15.508], [-5.988, 9.19, -15.49], [-8.302, 8.925, -15.479], [-2.396, 7.659, -15.506], [2.5, 4.326, -15.493], [-0.814, 1.986, -15.493], [-0.079, 7.893, -15.465], [0.189, 4.043, -15.469], [-2.13, 3.819, -15.503], [-2.621, 10.146, -13.761], [2.569, 3.013, -13.753], [-2.364, 6.305, -13.819], [-2.054, 2.492, -13.814], [-5.93, 7.869, -13.687], [-7.226, 9.654, -13.688], [-3.622, 8.099, -13.625], [1.273, 4.783, -13.643], [-1.32, 8.365, -13.649], [-1.056, 4.529, -13.64], [-4.669, 6.054, -13.584], [-3.356, 4.254, -13.643], [-3.868, 11.968, -13.591], [0.25, 2.728, -13.576], [-4.926, 9.922, -13.594], [3.567, 5.052, -13.619], [-0.019, 6.579, -13.531], [-6.49, 6.568, -11.643], [2.14, 2.161, -11.639], [-2.044, 6.579, -11.634], [2.058, 6.531, -11.628], [-2.184, 4.372, -10.039], [-2.165, 8.763, -10.029], [2.164, 4.344, -10.032], [-6.555, 8.736, -10.03], [-4.364, 8.743, -8.484], [4.362, 4.366, -8.486], [-4.359, 4.385, -8.471], [-0.01, 4.356, -8.47], [-0.002, 2.174, -6.942], [0.0, 6.556, -6.95], [-4.368, 6.566, -6.941], [-4.37, 10.925, -6.948], [-2.185, 10.925, -5.408], [2.185, 2.185, -5.408], [-2.185, 2.185, -5.408], [-2.185, 6.555, -5.408], [-6.555, 8.74, -3.863], [2.185, 4.37, -3.863], [-2.185, 4.37, -3.863], [-2.185, 8.74, -3.863], [0.0, 8.74, -2.318], [-4.37, 8.74, -2.318], [0.0, 0.0, -2.318], [0.0, 4.37, -2.318], [-4.37, 6.555, -0.772], [-4.37, 10.925, -0.772], [0.0, 2.185, -0.772], [0.0, 6.555, -0.772], [-2.185, 2.185, 0.772], [-2.185, 6.555, 0.772], [-2.185, 10.925, 0.772], [2.185, 2.185, 0.772], [-2.185, 4.37, 2.318], [-2.185, 8.74, 2.318], [-6.555, 8.74, 2.318], [2.185, 4.37, 2.318], [0.0, 0.0, 3.863], [0.0, 4.37, 3.863], [-4.37, 4.37, 3.863], [-4.37, 8.74, 3.863], [0.0, 2.185, 5.408], [0.0, 6.555, 5.408], [-4.37, 6.555, 5.408], [-4.37, 10.925, 5.408], [-2.181, 10.928, 6.948], [2.185, 2.181, 6.948], [-2.188, 2.177, 6.949], [-2.184, 6.553, 6.949], [-2.173, 8.741, 8.487], [2.18, 4.361, 8.492], [-6.544, 8.74, 8.492], [-2.188, 4.363, 8.486], [-4.367, 13.102, 10.018], [-4.351, 8.758, 10.026], [-0.01, 4.341, 10.028], [-4.364, 4.369, 10.035], [-4.348, 6.573, 11.582], [-0.001, 6.532, 11.576], [-0.006, 2.155, 11.596], [-4.348, 10.937, 11.599], [-6.548, 10.886, 13.191], [2.164, 6.414, 13.188], [-2.168, 6.564, 13.187], [-6.514, 6.671, 13.195], [-6.429, 8.926, 15.067], [2.059, 4.043, 15.079], [-1.797, 9.446, 15.158], [-0.518, 7.631, 15.177], [-0.267, 3.763, 15.163], [-3.846, 5.326, 15.178], [-2.568, 3.516, 15.182], [-4.102, 9.186, 15.174], [-4.369, 13.03, 15.172], [0.758, 5.83, 15.233], [-5.119, 7.138, 15.246], [-1.538, 5.566, 15.261], [1.017, 1.981, 15.289], [-5.379, 10.996, 15.293], [-2.828, 7.392, 15.288], [-1.266, 1.724, 15.31], [-3.099, 11.24, 15.317], [0.83, 4.493, 17.011], [-7.65, 9.379, 17.026], [-5.344, 9.639, 17.02], [-3.798, 3.988, 17.018], [-5.079, 5.796, 17.027], [-1.486, 4.232, 17.022], [3.136, 4.741, 17.022], [-1.725, 8.108, 17.035], [-0.456, 6.311, 17.039], [-3.023, 9.898, 17.044], [-6.357, 7.588, 17.052], [-2.774, 6.043, 17.053], [-0.194, 2.448, 17.06], [2.115, 2.696, 17.063], [1.85, 6.551, 17.06], [-4.053, 7.852, 17.052], [-4.309, 11.702, 17.068], [1.021, 1.987, 18.838], [2.05, 4.048, 18.813], [-0.262, 3.79, 18.819], [-1.288, 1.732, 18.832], [0.763, 5.842, 18.827], [-1.544, 5.59, 18.824], [-2.577, 3.532, 18.818], [-0.514, 7.646, 18.821], [-2.828, 7.391, 18.828], [-3.859, 5.332, 18.822], [-1.797, 9.451, 18.819], [-4.115, 9.193, 18.824], [-5.138, 7.132, 18.831], [-3.087, 11.245, 18.837], [-5.398, 10.988, 18.838], [-6.427, 8.937, 18.814], [-4.374, 13.047, 18.824], [-0.198, 2.447, 20.612], [0.829, 4.502, 20.604], [-1.485, 4.246, 20.604], [1.857, 6.562, 20.611], [-0.455, 6.305, 20.607], [-2.767, 6.05, 20.61], [-3.797, 3.99, 20.605], [-1.737, 8.105, 20.607], [-4.05, 7.848, 20.61], [-5.077, 5.794, 20.607], [-3.022, 9.905, 20.609], [-5.335, 9.65, 20.608], [-6.363, 7.591, 20.611], [-4.307, 11.704, 20.614], [2.117, 2.706, 20.615], [-7.65, 9.389, 20.608], [3.144, 4.761, 20.606], [1.027, 1.982, 22.394], [2.053, 4.038, 22.39], [-0.262, 3.779, 22.387], [-1.288, 1.724, 22.39], [0.766, 5.836, 22.39], [-1.544, 5.58, 22.389], [-2.576, 3.522, 22.39], [-0.516, 7.634, 22.388], [-2.829, 7.38, 22.392], [-3.856, 5.325, 22.39], [-1.797, 9.439, 22.389], [-4.111, 9.183, 22.39], [-5.138, 7.123, 22.39], [-3.082, 11.238, 22.393], [-5.397, 10.981, 22.392], [-6.424, 8.926, 22.39], [-4.37, 13.038, 22.39], [-0.198, 2.438, 24.168], [0.828, 4.496, 24.173], [-1.489, 4.236, 24.174], [1.852, 6.555, 24.176], [-0.457, 6.296, 24.167], [-2.77, 6.044, 24.176], [-3.8, 3.984, 24.171], [-1.739, 8.096, 24.177], [-4.048, 7.843, 24.171], [-5.077, 5.785, 24.172], [-3.019, 9.901, 24.177], [-5.332, 9.641, 24.175], [-6.36, 7.587, 24.18], [-4.302, 11.698, 24.17], [2.119, 2.702, 24.183], [-7.646, 9.385, 24.175], [3.142, 4.75, 24.173]]}}, {"contact_face": "(10-10)", "contact_strains_percent": [1.7, -3.0], "area_angstrom2": 95.5, "formula": "Al46Be166Sb40", "electron_barrier_eV": 0.98, "hole_barrier_eV": 0.59, "interface_energy_J_per_m2": 1.77, "k_mesh": [4, 4, 1], "largest_force_eV_per_angstrom": 0.05, "relaxation_settled": true, "thickest_mixed_layer_angstrom": 0.0, "contact_atoms": 166, "contact_atoms_over_3.6_angstrom_from_the_semiconductors": 114, "structure_from_the_learned_potential": {"lattice_angstrom": [[4.37, 8.74, 0.0], [-8.74, 4.37, 0.0], [-1.921, -1.345, 40.228]], "species": ["Be", "Be", "Be", "Be", "Be", "Be", "Be", "Be", "Be", "Be", "Be", "Be", "Be", "Be", "Be", "Be", "Be", "Be", "Be", "Be", "Be", "Be", "Be", "Be", "Be", "Be", "Be", "Be", "Be", "Be", "Be", "Be", "Be", "Be", "Be", "Be", "Be", "Be", "Be", "Be", "Be", "Be", "Be", "Be", "Be", "Be", "Be", "Be", "Al", "Al", "Al", "Al", "Al", "Al", "Sb", "Sb", "Sb", "Sb", "Sb", "Al", "Al", "Al", "Al", "Al", "Sb", "Sb", "Sb", "Sb", "Sb", "Al", "Al", "Al", "Al", "Al", "Sb", "Sb", "Sb", "Sb", "Sb", "Al", "Al", "Al", "Al", "Al", "Sb", "Sb", "Sb", "Sb", "Sb", "Al", "Al", "Al", "Al", "Al", "Sb", "Sb", "Sb", "Sb", "Sb", "Al", "Al", "Al", "Al", "Al", "Sb", "Sb", "Sb", "Sb", "Sb", "Al", "Al", "Al", "Al", "Al", "Sb", "Sb", "Sb", "Sb", "Sb", "Al", "Al", "Al", "Al", "Al", "Sb", "Sb", "Sb", "Sb", "Sb", "Al", "Al", "Al", "Al", "Al", "Be", "Be", "Be", "Be", "Be", "Be", "Be", "Be", "Be", "Be", "Be", "Be", "Be", "Be", "Be", "Be", "Be", "Be", "Be", "Be", "Be", "Be", "Be", "Be", "Be", "Be", "Be", "Be", "Be", "Be", "Be", "Be", "Be", "Be", "Be", "Be", "Be", "Be", "Be", "Be", "Be", "Be", "Be", "Be", "Be", "Be", "Be", "Be", "Be", "Be", "Be", "Be", "Be", "Be", "Be", "Be", "Be", "Be", "Be", "Be", "Be", "Be", "Be", "Be", "Be", "Be", "Be", "Be", "Be", "Be", "Be", "Be", "Be", "Be", "Be", "Be", "Be", "Be", "Be", "Be", "Be", "Be", "Be", "Be", "Be", "Be", "Be", "Be", "Be", "Be", "Be", "Be", "Be", "Be", "Be", "Be", "Be", "Be", "Be", "Be", "Be", "Be", "Be", "Be", "Be", "Be", "Be", "Be", "Be", "Be", "Be", "Be", "Be", "Be", "Be", "Be", "Be", "Be"], "cartesian_positions_angstrom": [[1.272, 8.023, -16.064], [-0.911, 7.299, -16.043], [0.182, 4.031, -16.026], [-4.203, 2.585, -16.026], [3.456, 8.766, -16.025], [-7.475, 5.105, -16.012], [-4.2, 9.826, -16.0], [2.369, 4.746, -16.006], [-2.019, 10.586, -16.001], [-3.106, 6.569, -15.979], [-5.288, 5.84, -15.978], [-2.009, 3.278, -15.98], [-0.382, 9.322, -15.441], [1.765, 10.009, -15.423], [-3.665, 11.847, -15.403], [-0.336, 2.028, -15.402], [0.732, 6.015, -15.405], [-6.923, 7.121, -15.392], [-1.449, 5.298, -15.394], [-2.534, 8.577, -15.385], [-3.634, 4.576, -15.382], [2.912, 6.754, -15.38], [-5.838, 3.844, -15.376], [-4.736, 7.833, -15.357], [0.206, 7.693, -14.229], [-2.017, 6.941, -14.08], [0.161, 0.364, -14.07], [2.362, 8.383, -14.067], [-3.063, 10.209, -14.056], [1.242, 4.377, -14.058], [-0.928, 3.675, -14.048], [-5.284, 9.469, -14.034], [-0.898, 10.949, -14.041], [-3.123, 2.927, -14.026], [-4.212, 6.205, -13.993], [-6.403, 5.513, -13.99], [-1.501, 1.633, -13.665], [-6.923, 3.506, -13.507], [1.808, 6.374, -13.478], [-4.745, 4.21, -13.471], [0.702, 9.654, -13.466], [-2.55, 4.941, -13.45], [-5.844, 7.505, -13.438], [-3.609, 8.218, -13.414], [0.624, 2.382, -13.396], [-0.362, 5.714, -13.402], [-1.398, 8.93, -13.404], [-4.698, 11.468, -13.386], [0.521, 7.659, -11.94], [-1.947, 6.656, -11.67], [-3.096, 10.782, -11.641], [-1.078, 2.405, -11.517], [-6.947, 6.486, -11.403], [2.905, 6.485, -11.325], [-6.581, 4.211, -10.122], [-2.147, 4.438, -10.126], [2.22, 8.921, -10.088], [-2.29, 8.767, -10.049], [-6.5, 8.694, -9.934], [-4.366, 4.306, -8.604], [-0.007, 8.824, -8.55], [-0.013, 4.458, -8.494], [-8.695, 4.351, -8.472], [-4.384, 8.654, -8.386], [-4.37, 2.208, -6.96], [-4.361, 6.444, -6.952], [-4.371, 10.904, -6.942], [-0.004, 2.218, -6.981], [0.001, 6.636, -6.972], [2.185, 6.555, -5.408], [-2.185, 2.185, -5.408], [-2.185, 6.555, -5.408], [-2.185, 10.925, -5.408], [-6.555, 6.555, -5.408], [2.185, 8.74, -3.863], [-2.185, 4.37, -3.863], [-2.185, 8.74, -3.863], [-6.555, 4.37, -3.863], [2.185, 4.37, -3.863], [-4.37, 8.74, -2.318], [0.0, 0.0, -2.318], [0.0, 4.37, -2.318], [0.0, 8.74, -2.318], [-4.37, 4.37, -2.318], [-4.37, 10.925, -0.772], [0.0, 2.185, -0.772], [0.0, 6.555, -0.772], [-4.37, 2.185, -0.772], [-4.37, 6.555, -0.772], [-2.185, 6.555, 0.772], [-2.185, 10.925, 0.772], [-6.555, 6.555, 0.772], [2.185, 6.555, 0.772], [-2.185, 2.185, 0.772], [-2.185, 8.74, 2.318], [-6.555, 4.37, 2.318], [2.185, 4.37, 2.318], [2.185, 8.74, 2.318], [-2.185, 4.37, 2.318], [0.0, 4.37, 3.863], [0.0, 8.74, 3.863], [-4.37, 4.37, 3.863], [-4.37, 8.74, 3.863], [-4.37, 13.11, 3.863], [0.0, 6.555, 5.408], [-4.37, 2.185, 5.408], [-4.37, 6.555, 5.408], [-4.37, 10.925, 5.408], [0.0, 2.185, 5.408], [-6.558, 6.553, 6.963], [2.188, 6.528, 6.972], [-2.192, 2.177, 6.926], [-2.18, 6.55, 6.927], [-2.19, 10.96, 6.97], [-2.176, 4.36, 8.447], [-2.136, 8.728, 8.468], [2.127, 8.75, 8.486], [-6.534, 8.712, 8.557], [-6.59, 4.398, 8.565], [-4.328, 4.382, 10.017], [-4.27, 8.636, 10.03], [-0.037, 4.349, 10.041], [-0.112, 0.11, 10.055], [-0.015, 8.732, 10.1], [-4.402, 10.918, 11.394], [-4.351, 2.207, 11.586], [-0.072, 6.527, 11.614], [-4.112, 6.453, 11.646], [-0.173, 2.286, 11.69], [-6.499, 6.529, 12.794], [-2.285, 11.574, 12.876], [2.235, 5.853, 12.881], [-1.774, 6.361, 13.758], [-2.801, 2.278, 13.8], [-0.562, 3.056, 14.22], [-4.008, 5.585, 14.253], [0.541, 7.079, 14.338], [-0.733, 10.29, 14.399], [1.604, 3.864, 14.435], [-6.162, 4.781, 14.455], [-5.07, 8.846, 14.472], [-2.818, 9.591, 14.488], [-8.241, 4.135, 14.486], [2.631, 7.796, 14.511], [-2.28, 4.326, 14.954], [-0.102, 5.044, 15.029], [-1.146, 1.034, 15.043], [-4.462, 3.597, 15.04], [-3.405, 7.605, 15.046], [-1.188, 8.328, 15.053], [0.985, 9.041, 15.058], [-4.474, 10.867, 15.068], [-7.718, 6.136, 15.059], [-5.589, 6.864, 15.088], [2.094, 5.808, 15.174], [-2.293, 11.565, 15.176], [-0.633, 6.687, 16.315], [-2.846, 5.955, 16.314], [0.439, 10.689, 16.323], [-1.722, 2.68, 16.314], [0.453, 3.404, 16.337], [-5.026, 5.221, 16.36], [-3.933, 9.241, 16.394], [3.733, 8.132, 16.4], [-6.117, 8.504, 16.408], [-7.189, 4.504, 16.41], [1.537, 7.432, 16.44], [-1.743, 9.938, 16.445], [-1.198, 4.685, 16.957], [-3.363, 3.953, 16.963], [2.098, 9.436, 16.984], [-2.296, 7.938, 16.987], [-0.099, 8.689, 17.007], [-0.105, 1.406, 17.003], [-4.461, 7.228, 17.005], [-5.528, 3.223, 17.018], [0.961, 5.405, 17.015], [-6.657, 6.503, 17.023], [-5.564, 10.518, 17.034], [-3.378, 11.228, 17.035], [-0.645, 3.046, 18.312], [-3.926, 5.585, 18.318], [-2.832, 2.319, 18.322], [2.641, 7.789, 18.364], [-6.115, 4.857, 18.347], [-0.642, 10.324, 18.348], [0.44, 7.048, 18.341], [1.541, 3.773, 18.346], [-3.925, 12.877, 18.36], [-2.842, 9.585, 18.363], [-1.741, 6.312, 18.32], [-5.02, 8.865, 18.355], [-2.284, 4.316, 18.936], [-5.562, 6.862, 18.971], [-4.465, 3.587, 18.971], [0.994, 9.055, 18.962], [-7.748, 6.139, 18.972], [-2.284, 11.596, 18.972], [-1.193, 8.32, 18.958], [-0.103, 5.045, 18.962], [-1.188, 1.051, 18.967], [-4.47, 10.872, 18.98], [-3.383, 7.583, 18.965], [2.082, 5.777, 18.971], [-1.742, 2.682, 20.278], [-5.018, 5.225, 20.29], [0.446, 10.689, 20.293], [1.536, 7.415, 20.292], [-7.203, 4.498, 20.298], [-1.742, 9.96, 20.293], [-0.65, 6.681, 20.282], [0.442, 3.404, 20.286], [3.72, 8.14, 20.295], [-3.929, 9.23, 20.296], [-2.836, 5.948, 20.276], [-6.112, 8.5, 20.292], [-3.382, 3.95, 20.921], [-6.656, 6.498, 20.935], [-5.559, 3.225, 20.93], [-0.104, 8.687, 20.922], [-0.1, 1.404, 20.929], [-3.38, 11.236, 20.933], [-2.29, 7.957, 20.908], [-1.193, 4.679, 20.909], [2.088, 9.421, 20.923], [-5.567, 10.505, 20.929], [-4.47, 7.226, 20.93], [0.993, 5.408, 20.924], [-2.833, 2.314, 22.255], [-6.112, 4.858, 22.261], [-0.653, 10.327, 22.254], [0.445, 7.046, 22.242], [-3.93, 12.876, 22.262], [-2.838, 9.598, 22.25], [-1.745, 6.318, 22.225], [-0.65, 3.039, 22.241], [2.626, 7.774, 22.249], [-5.027, 8.865, 22.257], [-3.93, 5.586, 22.251], [1.537, 3.765, 22.244], [-4.476, 3.586, 22.89], [-7.74, 6.138, 22.883], [-2.293, 11.603, 22.87], [-1.195, 8.329, 22.852], [-1.196, 1.039, 22.89], [-4.468, 10.875, 22.876], [-3.387, 7.595, 22.87], [-2.285, 4.316, 22.859], [0.984, 9.048, 22.854], [2.079, 5.764, 22.888], [-5.565, 6.86, 22.88], [-0.102, 5.036, 22.856]]}, "structure_relaxed_in_r2scan": {"lattice_angstrom": [[4.37, 8.74, 0.0], [-8.74, 4.37, 0.0], [-1.909, -1.32, 40.249]], "species": ["Be", "Be", "Be", "Be", "Be", "Be", "Be", "Be", "Be", "Be", "Be", "Be", "Be", "Be", "Be", "Be", "Be", "Be", "Be", "Be", "Be", "Be", "Be", "Be", "Be", "Be", "Be", "Be", "Be", "Be", "Be", "Be", "Be", "Be", "Be", "Be", "Be", "Be", "Be", "Be", "Be", "Be", "Be", "Be", "Be", "Be", "Be", "Be", "Al", "Al", "Al", "Al", "Al", "Al", "Sb", "Sb", "Sb", "Sb", "Sb", "Al", "Al", "Al", "Al", "Al", "Sb", "Sb", "Sb", "Sb", "Sb", "Al", "Al", "Al", "Al", "Al", "Sb", "Sb", "Sb", "Sb", "Sb", "Al", "Al", "Al", "Al", "Al", "Sb", "Sb", "Sb", "Sb", "Sb", "Al", "Al", "Al", "Al", "Al", "Sb", "Sb", "Sb", "Sb", "Sb", "Al", "Al", "Al", "Al", "Al", "Sb", "Sb", "Sb", "Sb", "Sb", "Al", "Al", "Al", "Al", "Al", "Sb", "Sb", "Sb", "Sb", "Sb", "Al", "Al", "Al", "Al", "Al", "Sb", "Sb", "Sb", "Sb", "Sb", "Al", "Al", "Al", "Al", "Al", "Be", "Be", "Be", "Be", "Be", "Be", "Be", "Be", "Be", "Be", "Be", "Be", "Be", "Be", "Be", "Be", "Be", "Be", "Be", "Be", "Be", "Be", "Be", "Be", "Be", "Be", "Be", "Be", "Be", "Be", "Be", "Be", "Be", "Be", "Be", "Be", "Be", "Be", "Be", "Be", "Be", "Be", "Be", "Be", "Be", "Be", "Be", "Be", "Be", "Be", "Be", "Be", "Be", "Be", "Be", "Be", "Be", "Be", "Be", "Be", "Be", "Be", "Be", "Be", "Be", "Be", "Be", "Be", "Be", "Be", "Be", "Be", "Be", "Be", "Be", "Be", "Be", "Be", "Be", "Be", "Be", "Be", "Be", "Be", "Be", "Be", "Be", "Be", "Be", "Be", "Be", "Be", "Be", "Be", "Be", "Be", "Be", "Be", "Be", "Be", "Be", "Be", "Be", "Be", "Be", "Be", "Be", "Be", "Be", "Be", "Be", "Be", "Be", "Be", "Be", "Be", "Be", "Be"], "cartesian_positions_angstrom": [[1.275, 8.002, -16.064], [-0.895, 7.28, -16.053], [0.186, 4.007, -16.044], [-4.206, 2.559, -16.025], [3.449, 8.752, -16.018], [-7.48, 5.083, -16.011], [-4.209, 9.813, -15.99], [2.366, 4.722, -16.005], [-2.021, 10.574, -15.996], [-3.112, 6.548, -15.966], [-5.291, 5.821, -15.954], [-1.996, 3.262, -15.962], [-0.385, 9.302, -15.437], [1.765, 9.993, -15.437], [-3.682, 11.824, -15.405], [-0.339, 2.006, -15.407], [0.734, 5.989, -15.43], [-6.934, 7.099, -15.394], [-1.43, 5.285, -15.416], [-2.533, 8.561, -15.417], [-3.633, 4.553, -15.401], [2.896, 6.728, -15.385], [-5.841, 3.814, -15.403], [-4.747, 7.818, -15.361], [0.213, 7.657, -14.265], [-1.987, 6.936, -14.103], [0.166, 0.349, -14.079], [2.354, 8.361, -14.06], [-3.073, 10.187, -14.058], [1.243, 4.357, -14.081], [-0.907, 3.658, -14.07], [-5.281, 9.452, -14.031], [-0.904, 10.931, -14.041], [-3.124, 2.904, -14.026], [-4.208, 6.18, -14.003], [-6.416, 5.48, -13.996], [-1.495, 1.605, -13.68], [-6.931, 3.486, -13.555], [1.809, 6.346, -13.485], [-4.751, 4.18, -13.516], [0.703, 9.642, -13.484], [-2.53, 4.936, -13.493], [-5.862, 7.466, -13.465], [-3.6, 8.205, -13.455], [0.635, 2.371, -13.402], [-0.352, 5.679, -13.415], [-1.388, 8.888, -13.434], [-4.709, 11.461, -13.394], [0.504, 7.696, -11.976], [-1.948, 6.679, -11.71], [-3.072, 10.848, -11.633], [-1.111, 2.408, -11.535], [-6.93, 6.579, -11.406], [2.909, 6.535, -11.317], [-6.574, 4.275, -10.12], [-2.147, 4.455, -10.123], [2.257, 8.95, -10.067], [-2.321, 8.782, -10.051], [-6.524, 8.757, -9.897], [-4.369, 4.32, -8.586], [-0.015, 8.836, -8.561], [-0.027, 4.478, -8.468], [-8.682, 4.374, -8.457], [-4.386, 8.679, -8.36], [-4.374, 2.212, -6.954], [-4.365, 6.456, -6.936], [-4.367, 10.926, -6.921], [-0.002, 2.234, -6.959], [-0.005, 6.657, -6.96], [2.185, 6.555, -5.408], [-2.185, 2.185, -5.408], [-2.185, 6.555, -5.408], [-2.185, 10.925, -5.408], [-6.555, 6.555, -5.408], [2.185, 8.74, -3.863], [-2.185, 4.37, -3.863], [-2.185, 8.74, -3.863], [-6.555, 4.37, -3.863], [2.185, 4.37, -3.863], [-4.37, 8.74, -2.318], [0.0, 0.0, -2.318], [0.0, 4.37, -2.318], [0.0, 8.74, -2.318], [-4.37, 4.37, -2.318], [-4.37, 10.925, -0.772], [0.0, 2.185, -0.772], [0.0, 6.555, -0.772], [-4.37, 2.185, -0.772], [-4.37, 6.555, -0.772], [-2.185, 6.555, 0.772], [-2.185, 10.925, 0.772], [-6.555, 6.555, 0.772], [2.185, 6.555, 0.772], [-2.185, 2.185, 0.772], [-2.185, 8.74, 2.318], [-6.555, 4.37, 2.318], [2.185, 4.37, 2.318], [2.185, 8.74, 2.318], [-2.185, 4.37, 2.318], [0.0, 4.37, 3.863], [0.0, 8.74, 3.863], [-4.37, 4.37, 3.863], [-4.37, 8.74, 3.863], [-4.37, 13.11, 3.863], [0.0, 6.555, 5.408], [-4.37, 2.185, 5.408], [-4.37, 6.555, 5.408], [-4.37, 10.925, 5.408], [0.0, 2.185, 5.408], [-6.557, 6.551, 6.961], [2.19, 6.532, 6.971], [-2.192, 2.188, 6.929], [-2.178, 6.543, 6.929], [-2.191, 10.95, 6.972], [-2.178, 4.364, 8.459], [-2.128, 8.719, 8.461], [2.119, 8.756, 8.469], [-6.536, 8.712, 8.542], [-6.588, 4.396, 8.552], [-4.338, 4.378, 10.025], [-4.27, 8.644, 10.009], [-0.027, 4.351, 10.045], [-0.117, 0.103, 10.03], [-0.009, 8.728, 10.095], [-4.394, 10.92, 11.355], [-4.373, 2.192, 11.61], [-0.04, 6.533, 11.64], [-4.127, 6.459, 11.643], [-0.18, 2.28, 11.679], [-6.514, 6.519, 12.824], [-2.324, 11.559, 12.905], [2.29, 5.878, 12.914], [-1.772, 6.369, 13.766], [-2.811, 2.271, 13.819], [-0.538, 3.05, 14.227], [-4.035, 5.58, 14.263], [0.542, 7.088, 14.379], [-0.739, 10.277, 14.426], [1.611, 3.873, 14.443], [-6.174, 4.764, 14.453], [-5.061, 8.83, 14.477], [-2.827, 9.557, 14.486], [-8.25, 4.155, 14.487], [2.635, 7.823, 14.51], [-2.284, 4.326, 14.944], [-0.088, 5.054, 15.029], [-1.137, 1.046, 15.058], [-4.489, 3.58, 15.045], [-3.42, 7.585, 15.067], [-1.187, 8.317, 15.07], [0.981, 9.045, 15.076], [-4.475, 10.868, 15.022], [-7.723, 6.135, 15.074], [-5.588, 6.862, 15.093], [2.104, 5.811, 15.166], [-2.313, 11.556, 15.161], [-0.64, 6.682, 16.305], [-2.856, 5.949, 16.3], [0.449, 10.691, 16.317], [-1.714, 2.685, 16.295], [0.462, 3.41, 16.337], [-5.033, 5.215, 16.363], [-3.93, 9.229, 16.393], [3.732, 8.143, 16.4], [-6.113, 8.5, 16.414], [-7.192, 4.505, 16.412], [1.542, 7.44, 16.432], [-1.747, 9.926, 16.436], [-1.198, 4.685, 16.929], [-3.369, 3.948, 16.935], [2.096, 9.439, 16.964], [-2.297, 7.928, 16.964], [-0.1, 8.685, 16.999], [-0.096, 1.416, 16.999], [-4.469, 7.215, 17.001], [-5.531, 3.212, 16.998], [0.963, 5.414, 16.998], [-6.659, 6.5, 17.005], [-5.555, 10.522, 16.993], [-3.388, 11.222, 16.992], [-0.638, 3.052, 18.306], [-3.929, 5.582, 18.311], [-2.832, 2.32, 18.306], [2.638, 7.788, 18.345], [-6.112, 4.859, 18.335], [-0.642, 10.323, 18.342], [0.446, 7.051, 18.336], [1.543, 3.77, 18.335], [-3.919, 12.874, 18.344], [-2.836, 9.584, 18.34], [-1.738, 6.312, 18.308], [-5.019, 8.866, 18.342], [-2.283, 4.315, 18.93], [-5.558, 6.86, 18.973], [-4.472, 3.582, 18.964], [0.994, 9.059, 18.959], [-7.751, 6.138, 18.974], [-2.279, 11.593, 18.956], [-1.192, 8.316, 18.949], [-0.097, 5.047, 18.956], [-1.188, 1.051, 18.952], [-4.469, 10.871, 18.968], [-3.382, 7.58, 18.952], [2.082, 5.779, 18.961], [-1.737, 2.683, 20.273], [-5.016, 5.224, 20.292], [0.452, 10.69, 20.29], [1.542, 7.414, 20.286], [-7.196, 4.495, 20.288], [-1.743, 9.96, 20.285], [-0.644, 6.685, 20.282], [0.449, 3.408, 20.281], [3.721, 8.141, 20.283], [-3.922, 9.231, 20.281], [-2.83, 5.949, 20.273], [-6.111, 8.502, 20.282], [-3.375, 3.954, 20.927], [-6.654, 6.497, 20.942], [-5.56, 3.221, 20.94], [-0.099, 8.691, 20.93], [-0.093, 1.402, 20.934], [-3.379, 11.235, 20.935], [-2.288, 7.958, 20.921], [-1.192, 4.678, 20.906], [2.085, 9.421, 20.933], [-5.563, 10.504, 20.936], [-4.474, 7.227, 20.932], [0.994, 5.409, 20.938], [-2.822, 2.316, 22.256], [-6.106, 4.858, 22.272], [-0.646, 10.327, 22.272], [0.453, 7.054, 22.257], [-3.929, 12.874, 22.278], [-2.83, 9.603, 22.248], [-1.731, 6.317, 22.227], [-0.64, 3.044, 22.243], [2.632, 7.776, 22.257], [-5.022, 8.868, 22.267], [-3.917, 5.591, 22.265], [1.543, 3.767, 22.254], [-4.469, 3.589, 22.898], [-7.745, 6.137, 22.903], [-2.287, 11.603, 22.883], [-1.193, 8.329, 22.869], [-1.19, 1.038, 22.899], [-4.471, 10.867, 22.883], [-3.374, 7.603, 22.88], [-2.28, 4.316, 22.864], [0.994, 9.057, 22.876], [2.086, 5.767, 22.909], [-5.56, 6.862, 22.898], [-0.087, 5.04, 22.873]]}}], "notes_on_the_results": {"notes": ["the search could add or remove atoms at the chemical potentials given, as if from a reservoir, and the interface energy includes what that gained; had the two crystals been their only source, with pure elements left over, the same cells would give 1.73 J/m², or less if those elements reacted in turn"]}, "run_times": ["structure search with the learned potential PET-MAD, 5 runs (155 to 253 atoms): 1,195 to 2,050 s each on 16 vCPUs (AMD EPYC).", "r²SCAN relaxation in our DFT code, 3 runs (204 to 253 atoms): 190 to 229 s each on 16 vCPUs (AMD EPYC).", "r²SCAN single point in our DFT code (253 atoms): 1,318 s on 16 vCPUs (AMD EPYC).", "r²SCAN single point in our DFT code (204 atoms): 177 s on 16 vCPUs (Intel Xeon).", "r²SCAN single point in our DFT code (252 atoms): 217 s on 60 vCPUs (AMD EPYC)."]}